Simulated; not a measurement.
{"formula": "Ba2CaUO6", "space_group": "C2/m", "property": "point defect", "of": {"defect": "K on Ba's site"}, "method": {"name": "HSE06 supercell at one k-point, with the atoms held where r²SCAN left them after a search in PBEsol, and corrected for its size", "program": "VASP 6.6.1, with our DFT code for the band gap and the permittivities, and pydefect 0.10.1 for the correction"}, "notes": ["Charges from +1 to −1 were calculated, in a supercell of 60 atoms whose images lie 10.6 Å apart. There, at one mean-value k-point, away from Γ, VASP relaxed ten defect structures with PBEsol, and then, with r²SCAN, the best at each charge that the defect held. A relaxation stops, often at its first step in the second functional, once it is predicted to gain under 4 meV more in the first or 8 meV in the second, and that gain is counted. One that runs out of steps may have up to 50 meV left. The size correction (after Kumagai and Oba) uses a static permittivity of 14.0 to 19.5 by axis.", "This K has no valence electron left to give once the defect's charge is −1, so at +1 the further holes are on the host's atoms. Only the nearest neighbours are listed, so longer bonds may be left out.", "The remaining notes are on the crystal's structure and ground state.", "Where empty 5f levels set the gap, that in r²SCAN can be far narrower than a hybrid functional's, and we haven't tested it against measurement.", "With spin–orbit coupling a gap in r²SCAN is usually too narrow, so it needn't be nearer the real one than the gap without."], "caution": "Some of these results are doubtful; see the notes after them.", "structure": {"cell": {"a": 10.617, "b": 6.117, "c": 6.193, "beta": 125.52}, "sites": [["Ba", "4i", 0.2502, 0, 0.7431], ["Ca", "2a", 0, 0, 0], ["U", "2d", 0, 0.5, 0.5], ["O", "4i", 0.2652, 0, 0.1902], ["O", "8j", 0.0413, 0.2621, 0.3063]], "relaxed_in": "r²SCAN", "starting_structure": "a calculated one from the Alexandria database"}, "values": {"host_band_gap_eV": 4.11, "stable_charges": null, "transition_levels": [{"charges": "+1/-1", "above_valence_band_eV": null, "below_conduction_band_eV": null}]}, "ground_state": {"method": "r²SCAN", "program": "our DFT code", "energy_above_hull_meV_per_atom": 0, "magnetic_order": "none"}, "notes_on_the_results": {"notes": ["VASP then ran HSE06 on two of the defect's structures and on the perfect cell, with the atoms held. Those are the states that were stable in r²SCAN or might become so, and the hybrid hasn't tested any other charge. The valence-band top is the perfect cell's highest level, moved by r²SCAN's step from its k-point to the true top, and the gap of 4.1 eV is HSE06's by our DFT code. These values leave out spin–orbit coupling, which narrows the ground state's gap by 0.29 eV.", "As the Fermi level rises through the gap, the defect's charge seems to go from +1 to −1. (+1/−1) isn't settled: at a charge of 0, the search for a trapped hole found only one that has at most a quarter of its orbital on any one atom, and whose depth this method can't give. Such a carrier can still be a small polaron that one atom shares with its neighbours. By r²SCAN or r²SCAN+rVV10, with the self-interaction taken out, most that we examined had over two thirds of their orbital on seven atoms. Whatever that state's energy, the charges +1 and −1 cross 0.48 eV above the valence-band top and 3.63 eV below the conduction-band bottom, so the acceptor level is at least that deep. The charge of +1 may not be stable at all, since the state at a charge of 0 may lie lower.", "Counting from the valence-band top, the study from r²SCAN's energies, in the same gap, has (+1/−1) unsettled at 0.36 eV.", "At a charge of −1, it has 9 O at 2.78 to 3.36 Å, where Ba had 9 O at 2.68 to 3.34 Å. At a charge of +1, it has 8 O at 2.62 to 3.20 Å, where Ba had 7 O at 2.68 to 3.10 Å (of which 1 O is now 3.43 Å away), and lies 0.3 Å off the site, and 2 O atoms have moved 0.8 to 1.0 Å off their sites, and two O have formed a bond of 1.48 Å.", "Much of the conduction-band bottom lies on U, whose 5f levels r²SCAN misplaces, so the defect's levels are less sure than usual.", "HSE06 often makes so wide a gap too narrow, by a few tenths of an eV or, in the widest, by over 2 eV, so levels may lie further from one edge or both than is given, and one just inside the true gap may be missed.", "Another form of this crystal is 1 meV per atom lower, so this one may be unstable to a distortion that this supercell can't hold."], "on_the_method": {"known_error": "Only two deep acceptors' levels were checked, which were 0.06 and 0.13 eV deeper than measured."}}, "run_times": {"this_property": ["Our DFT code, r²SCAN single point (10 atoms, 60 k-points): 7 s on 4 vCPUs (Intel Xeon).", "Our DFT code, HSE06 single point with band energies (10 atoms, 60 k-points, bands at 7 k-points): 62 s on 16 vCPUs (Intel Xeon).", "Our DFT code, r²SCAN single point with band energies (10 atoms, 5×5×5 k-mesh, bands at 4 k-points): 13 s on 4 vCPUs (Intel Xeon).", "Our DFT code, r²SCAN DFPT Γ-point phonons, permittivity and Born charges with their ground state (10 atoms, 108 k-points, 288-point k-mesh for the field's response in a reduced basis, 768-point k-mesh for the sum of the electric susceptibility): 11 min on 16 vCPUs (Intel Xeon).", "pydefect, finite-size charge corrections, 21 runs: 2 to 5 s each on 4 vCPUs (AMD EPYC), summing to 53 s.", "Its runs, timed or not, include those on the perfect crystal, and the semilocal search for the defect's structures."]}}